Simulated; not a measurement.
{"formula": "Ag2MgP2S6", "space_group": "C2/c", "property": "spin–orbit splittings at the band edges", "method": {"name": "r²SCAN with spin–orbit coupling", "program": "dft", "known_error": "In our tests on 11 semiconductors with no atom heavier than tellurium, r²SCAN's split-off energies were typically 5% under the measured ones (in Carrier and Wei, arXiv:cond-mat/0403409), while its gaps are usually too narrow, and its spin splittings have had only one test against measurement (Sakano et al., arXiv:1205.3005)."}, "notes": ["The bands, and so the gap, were made self-consistent with spin–orbit coupling, with no atom moved.", "The crystal has an inversion, which with time reversal keeps every level twofold, so no band's spins are split.", "Coordinates of k are in the reciprocal axes of the conventional cell.", "The remaining notes are on the crystal's structure and ground state.", "r²SCAN+rVV10 puts Cu's and Ag's filled d levels too high, so such a compound's gap is typically 0.6 to 1.1 eV too narrow, and can close."], "values": {"r²SCAN_gap_without_the_coupling_eV": 2.93, "r²SCAN_gap_with_the_coupling_eV": 2.92, "valence_top_at": "near k = (0.62, 0, −0.38)", "conduction_bottom_at": "near k = (0, 0, 0.33)", "valence_spin_splitting_meV": 0, "valence_spin_splitting_coefficient_α_eV_Å": 0, "conduction_spin_splitting_meV": 0, "conduction_spin_splitting_coefficient_α_eV_Å": 0}, "structure": {"cell": {"a": 6.327, "b": 10.947, "c": 13.342, "beta": 98.81}, "sites": [["Ag", "8f", 0.0412, 0.0821, 0.3651], ["Mg", "4e", 0, 0.4176, 0.25], ["P", "8f", 0.0302, 0.2507, 0.835], ["S", "8f", 0.0648, 0.4168, 0.6198], ["S", "8f", 0.1483, 0.1125, 0.618], ["S", "8f", 0.1508, 0.2768, 0.1226]], "relaxed_in": "r²SCAN+rVV10", "starting_structure": "a calculated one from the Alexandria database"}, "ground_state": {"method": "r²SCAN+rVV10", "program": "dft", "energy_above_hull_meV_per_atom": 0, "magnetic_order": "none"}, "notes_on_the_results": {"notes": ["Without the coupling, neither edge is a threefold level that lies clear of the other bands, so no split-off energy is given."]}, "run_times": {"this_property": ["r²SCAN single point (22 atoms, 32 k-points): 13 s on 4 vCPUs (AMD EPYC).", "r²SCAN single point (22 atoms, 108 k-points): 11 s on 16 vCPUs (AMD EPYC).", "r²SCAN single point with band energies, 2 runs (22 atoms, 32 k-points): 10 s (bands at 31 k-points) and 16 s (bands at 82 k-points) on 16 vCPUs (AMD EPYC).", "r²SCAN+SOC single point with band energies (22 atoms, 32 k-points, with a search for the band edges over many further k-points): 27 s on 16 vCPUs (AMD EPYC).", "Together these used 18 vCPU-minutes."]}}